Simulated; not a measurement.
{"formula": "BaSn2O3", "space_group": "C2", "property": "band gap under pressure", "method": {"name": "r²SCAN, from cells of slightly less and more volume with the shape and atoms relaxed, at 0 K", "program": "dft", "known_error": "In our tests of r²SCAN on nine mostly stiff crystals without moments, the gap's dE/d ln V was on average 1.0 eV from the measured one and its dE/dP 7 meV per GPa, though a soft crystal's error per GPa can be many times that."}, "notes": ["The slopes leave out spin–orbit coupling, which can change them.", "The remaining notes are on the crystal's structure and ground state.", "The gap in r²SCAN is typically 20 to 30% too narrow, by our tests."], "caution": "Some of these results are doubtful; see the notes after them.", "structure": {"cell": {"a": 10.731, "b": 5.851, "c": 8.148, "beta": 92.01}, "sites": [["Ba", "2a", 0, 0, 0], ["Ba", "2b", 0, -0.0066, 0.5], ["Sn", "4c", 0.1772, 0.5013, 0.7225], ["Sn", "4c", 0.1781, 0.4699, 0.1982], ["O", "4c", 0.1396, 0.8496, 0.7587], ["O", "4c", 0.1401, 0.1289, 0.2627], ["O", "4c", 0.163, 0.3767, 0.9549]], "relaxed_in": "r²SCAN", "starting_structure": "a calculated one from the Open Quantum Materials Database"}, "values": {"gap_slope_with_pressure_meV_per_GPa": -18.7, "gap_slope_with_log_volume_eV": 0.74, "least_direct_gap_slope_with_log_volume_eV": 1.35, "hydrostatic_bulk_modulus_GPa": 39.6}, "ground_state": {"method": "r²SCAN", "program": "dft", "energy_above_hull_meV_per_atom": 92, "band_gap_eV": 2.05, "band_gap_with_spin_orbit_eV": 2.02, "magnetic_order": "none"}, "notes_on_the_results": {"notes": ["With 2% less and more volume (steps of 0.02 in ln V), and the shape and atoms relaxed, the pressure changes by +0.83 and −0.75 GPa, which is a bulk modulus of 39.6 GPa. Each 1% of volume changes a by 0.31%, b by 0.47% and c by 0.22%, and the angles too.", "The r²SCAN gap changes by −16 meV when squeezed and by +14 meV when stretched, so dE/d ln V is 0.74 eV and dE/dP is −18.7 meV per GPa.", "The least direct gap changes by −28 meV when squeezed and by +26 meV when stretched, so its dE/d ln V is 1.35 eV and its dE/dP is −34.1 meV per GPa.", "A slope of under 1 eV in the volume is within the method's error, so even its sign is unsure.", "The remaining notes are on the crystal's structure and ground state.", "Another structure of this formula, one from OQMD in space group C2/c, lies 8 meV per atom below the crystal."]}, "run_times": {"this_property": ["r²SCAN relaxation in a fixed cell, 9 runs (12 atoms, 160 k-points): from 20 s (2 steps) to 37 s (6 steps) on 16 vCPUs (AMD EPYC), summing to 4.1 min.", "r²SCAN single point with band energies, 3 runs (12 atoms, 36 k-points): from 31 s (bands at 63 k-points) to 31 s (bands at 62 k-points) on 4 vCPUs (AMD EPYC), summing to 93 s.", "Together these used 72 vCPU-minutes."]}}